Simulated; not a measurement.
{"formula": "SrCaCu(PO4)2", "space_group": "P-1", "property": "relaxed structure and formation energy", "method": {"name": "r²SCAN+U (U = 3 eV on Cu)", "program": "dft", "known_error": "On oxides, oxysalts and halides of mono- and divalent Cu in our tests, each left out of the fit of its elements' energies, it missed measured formation enthalpies by 0.02 eV per atom on average. Its competing phases and elements may have used one too. Put on one zero, their energies agreed within 0.13 meV per atom in nine of ten, but about one magnetic run in fifty ended in another state."}, "notes": ["The hull is built from a list of measured and predicted phases of these elements, in the same method. Most of those were relaxed by a learned potential and then loosely by DFT, which in a few left the potential's cell as it was.", "The energies of the metals with a U, and of O₂, F₂ and Cl₂, each have a shift that is fitted to measured formation enthalpies.", "A label such as P1 counts that element's sites, in the structure's order.", "Our list of phases has no other structure of this formula, so none was compared.", "The relaxed crystal is itself among the listed phases, one from the Materials Project.", "In our tests on ten oxides and oxychlorides of divalent Cu, the gap in r²SCAN with a U missed measured ones by 0.4 eV on average, and was from 1.0 too narrow to 0.4 too wide.", "r²SCAN+U can choose the wrong magnetic order, or give one to a crystal that really has none."], "caution": "Some of these results are doubtful; see the notes after them.", "structure": {"cell": {"a": 5.824, "b": 6.789, "c": 9.141, "alpha": 108.24, "beta": 103.16, "gamma": 98.28}, "sites": [["Sr", "2i", 0.2105, 0.1927, 0.4272], ["Ca", "2i", 0.519, 0.4204, 0.1678], ["Cu", "2i", 0.1482, 0.8435, 0.042], ["P", "2i", 0.1199, 0.5848, 0.2703], ["P", "2i", 0.3481, 0.0315, 0.7939], ["O", "2i", 0.0973, 0.4036, 0.1085], ["O", "2i", 0.0934, 0.457, 0.6636], ["O", "2i", 0.1515, 0.9314, 0.8567], ["O", "2i", 0.1353, 0.7968, 0.2408], ["O", "2i", 0.2358, 0.9957, 0.6185], ["O", "2i", 0.3613, 0.5799, 0.3819], ["O", "2i", 0.4364, 0.0835, 0.1865], ["O", "2i", 0.456, 0.2688, 0.8985]], "relaxed_in": "r²SCAN+U (U = 3 eV on Cu)", "before_relaxation": {"source": "a calculated one from the Materials Project", "space_group": "P-1", "cell": {"a": 5.926, "b": 6.915, "c": 9.328, "alpha": 108.66, "beta": 102.56, "gamma": 99.82}, "sites": [["Sr", "2i", 0.225, 0.1873, 0.4347], ["Ca", "2i", 0.4934, 0.4161, 0.1608], ["Cu", "2i", 0.16, 0.8443, 0.046], ["P", "2i", 0.1041, 0.5801, 0.2676], ["P", "2i", 0.3408, 0.031, 0.7964], ["O", "2i", 0.0807, 0.4066, 0.1036], ["O", "2i", 0.1184, 0.4545, 0.6746], ["O", "2i", 0.1461, 0.94, 0.8637], ["O", "2i", 0.1501, 0.7979, 0.2483], ["O", "2i", 0.2238, 0.9914, 0.6226], ["O", "2i", 0.3335, 0.5622, 0.3787], ["O", "2i", 0.4504, 0.0855, 0.1898], ["O", "2i", 0.458, 0.2692, 0.8977]]}}, "values": {"formation_energy_eV_per_atom": -2.746, "energy_above_hull_meV_per_atom": 21, "band_gap_eV": 2.54, "gap_is_direct": false, "least_direct_gap_eV": 2.59, "density_g_per_cm3": 3.89, "volume_Å3_per_atom": 12.5, "magnetic_order": "antiferromagnetic", "kind_of_order_is_decided_in_this_method": true, "net_moment_μB_per_formula_unit": 0.0, "dimensions_of_bonding": 3, "is_polar": false, "nearest_neighbours_Å": {"P–O": 1.51, "Cu–O": 1.93, "Ca–O": 2.27, "Sr–O": 2.5}, "neighbours": {"Sr": "8 O at 2.50 to 2.83 Å [1 more O at 3.36 Å]", "Ca": "6 O at 2.27 to 2.37 Å", "Cu": "6 O (4 at 1.93 to 2.02 and 2 at 2.53 to 2.62 Å)", "P1 and P2": "4 O at 1.51 to 1.58 Å", "O1": "1 P at 1.56 Å, 1 Cu at 1.93 Å (P–O–Cu 136°) and 1 Ca at 2.37 Å", "O2": "1 P at 1.53 Å, 1 Ca at 2.29 Å and 1 Sr at 2.64 Å", "O3": "1 P at 1.56 Å, 2 Cu at 1.97 and 2.62 Å and 1 Sr at 2.74 Å", "O4": "1 P at 1.54 Å, 1 Cu at 1.96 Å (P–O–Cu 127°) and 1 Sr at 2.60 Å", "O5": "1 P at 1.51 Å and 2 Sr at 2.50 and 2.60 Å", "O6": "1 P at 1.55 Å, 1 Ca at 2.37 Å and 2 Sr at 2.62 and 2.83 Å", "O7": "1 P at 1.58 Å, 1 Cu at 2.02 Å (P–O–Cu 104°), 1 Ca at 2.34 Å and 1 Sr at 2.77 Å", "O8": "1 P at 1.54 Å, 2 Ca at 2.27 and 2.36 Å and 1 Cu at 2.53 Å"}, "shortest_distances_of_other_pairs_Å": {"Cu–P": 2.84, "Cu–Cu": 3.09, "Ca–Cu": 3.34, "Sr–Cu": 3.48, "Ca–Ca": 3.53, "Sr–Ca": 3.63}, "lowest_mixture_of_other_formulas": [{"formula": "Sr2Cu(PO4)2", "space_group": "C2/m", "share_of_atoms": 0.5, "formation_energy_eV_per_atom": -2.777, "structure_is_from": "the Materials Project"}, {"formula": "Ca3Cu3(PO4)4", "space_group": "P2_1/c", "share_of_atoms": 0.333, "formation_energy_eV_per_atom": -2.52, "structure_is_from": "the Materials Project"}, {"formula": "Ca3(PO4)2", "space_group": "R3", "share_of_atoms": 0.167, "formation_energy_eV_per_atom": -3.229, "structure_is_from": "the Materials Project"}], "energy_above_that_mixture_meV_per_atom": 21}, "notes_on_the_results": {"notes": ["DFT reaches this structure both by itself and after a learned potential has taken the relaxation's first steps. No distortion of lower symmetry was looked for, except any that an order of spins or orbitals brings, so the crystal may be unstable against one.", "The lowest orders that were compared lie within 1 meV per magnetic atom of each other, so in this method the crystal would order only below about 10 K, if at all, unless other pairs of spins couple more strongly.", "The formation energy is relative to fcc Sr (ferromagnetic in r²SCAN, unlike the real metal; the moments lower it by about 8 meV per atom), fcc Ca, Cu's fitted energy, black P (measured enthalpies usually start from red P or else from white P, which lies higher) and O₂'s fitted energy.", "Occupations of the d shells' natural orbitals, out of 1 for each spin, with U = 3 eV on Cu: Cu, majority 1.00 × 3, 0.99 × 2 and minority 1.00 × 3, 0.98, 0.30.", "The electrons with a U may settle in several states, and this is the lowest that a search found in this cell.", "The band gap is indirect, from the zone-boundary point k = (0, 0, 0.5) to a point near k = (0.12, −0.52, 0.2). The least direct gap lies at Γ. Here k is in the reciprocal axes of the conventional cell."]}, "run_times": {"relaxation_and_ground_state": ["The learned potential PET-MAD, first guess at the structure, which DFT may not use (26 atoms): 17 s on 4 vCPUs (Intel Xeon).", "r²SCAN+U single point, 29 runs: from 7 s (26 atoms, 36 k-points, light settings) to 71 s (26 atoms, 140 k-points, spin-polarised) on 16 vCPUs (AMD EPYC), summing to 10 min.", "r²SCAN+U search for the lowest filling of the orbitals, 3 runs (26 atoms, 12 k-points, spin-polarised, light settings): 29 s to 2.2 min each on 4 vCPUs (AMD EPYC), summing to 4.3 min.", "r²SCAN+U relaxation, 2 runs (26 atoms, spin-polarised): 18 s (24 k-points, 6 steps) and 28 s (36 k-points, 7 steps) on 16 vCPUs (AMD EPYC).", "r²SCAN+U single point with band energies, 2 runs (26 atoms, 140 k-points, spin-polarised): 1.8 min (bands at 53 k-points) and 2.0 min (bands at 150 k-points) on 16 vCPUs (AMD EPYC).", "Together these used 4.2 vCPU-hours."]}}